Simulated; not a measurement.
{"property": "core-level binding energies and their shifts (XPS)", "surface": "fluorinated α-Al₂O₃(0001), with 15.3 bridging F per nm²", "species": "SiH2 (silylene), after a reaction on the surface. It has become FH2Si (with F from the slab, bonded to the surface's Al). Within the slab 2 Al–F bonds opened.", "structure_from": "r²SCAN+rVV10 in our DFT code relaxed it, after a search with a learned potential. That search was for the whole adsorbate and met this product on the way, so other products may lie lower, and the barrier to it wasn't calculated. In that functional it lies at -0.61 eV from the clean slab and the free adsorbate.", "series": ["Core levels of the products of the adsorption of SiHx on fluorinated α-Al₂O₃(0001), with 15.3 bridging F per nm², changing the number of H", "Core levels of the products of the adsorption of SiH2 on α-Al₂O₃(0001), changing how the surface is ended"], "slab": "The slab was cut from the bulk crystal, with 4 Al–O₃–Al layers, of which the lowest is held. Each outer Al and its three O were replaced by three F. Its back has the same ending, which is held too. Here its cell has 42 F, 42 Al, 42 O, Si and 2 H in all, on 1.37 nm², which makes 0.73 of the added species per nm².", "definition": "A binding energy is the energy that takes one electron out of that atom's core shell, with the other electrons relaxed and the nuclei held, as in the main line of an X-ray photoelectron spectrum (XPS). It counts from the clean face's vacuum level, with the substrate's own lines held where they are on the clean face, as spectra are aligned in practice. A measured spectrum counts from the sample's Fermi level, and so lies several eV lower, so it's the distances between the lines here, the substrate's included, that compare with one. A shift is this line less the other, so that a positive one is a higher binding energy. Its initial-state part is the change in the depth of the shell's Kohn–Sham level without a hole, and its final-state part is the rest, which is negative where the hole is better screened. Satellites, multiplets and vibrations are left out.", "method": "Plane-wave PAW DFT in VASP 6.6.1, in r²SCAN, HSE06 and PBEsol, all on that one structure, with a cutoff of 450 eV, real-space projectors, Gaussian smearing of 0.05 eV, the Γ point, and the Coulomb kernel cut off across the vacuum. The PAW files are F, Al_GW, O, Si_GW and H. Each energy is the difference of two self-consistent total energies, with and without the hole (ΔSCF). The hole is spherical and has no spin, and the rest of the core is frozen. The runs have no spin. The electron leaves the slab. Our own classical correction turns the thin slab, with a hole in every cell, into a thick solid with one hole. It treats the hole as a charge in a layered dielectric (after Komsa and Pasquarello, Phys. Rev. Lett. 110, 095505, 2013), whose permittivity is the slab's own answer to a field in r²SCAN. With a hole the bands' fillings are held, with few or no empty bands, so VASP's warnings of too few bands and of their order are expected. The energy is minimised until a step gains under 3 meV, or for at most 16 steps (twice, if those still gain over 30), in PBEsol from the ground state's orbitals, and then in each other functional from the last one's. That aims at the state which grows out of the ground state, though where the hole pulls an empty level down, electrons can drift into it. Charges are Bader's, from critic2, and count the hole's own. They're only a rough guide to a shift, since a hole makes its atom's basin swell, and the border between two atoms of one element moves easily. So a species' gain of Bader electrons overstates what the hole draws from the slab, most of all where its atom is bonded to the surface. A bond here is a distance within about 0.4 Å of the sum of two covalent radii. For H that is 0.3 Å, so a line's fragment may be named without an H that bridges to the surface.", "scale": "The calculation gives only differences, so each functional is made to match one measured line of each element, which no shift depends on: Si 2p3/2 at 107.1 eV in SiH4 gas (our estimate from the 107.3 eV that Ozaki et al., 2016 give for Si 2p, which we take for the doublet's centre); Al 2p3/2 at 72.7 eV from the Fermi level in aluminium (as given by Preobrajenski et al., 2021), with HSE06 made to match r²SCAN on AlCl3 gas instead; F 1s at 694.31 eV in HF gas (as given by Beach, 1985); O 1s at 539.9 eV in H2O gas (as given by Ozaki et al., 2016). ", "known_errors": "Our lab check was on OH, water and small molecules on oxides, half of them on TiO₂. r²SCAN missed 14 measured shifts between two lines of one element in one sample by 0.30 eV on average, or 11% of their mean size (HSE06 by 0.31 eV and PBEsol by 0.29 eV), and by 1.1 at most, and had the right sign in 14 of the 14 of 0.2 eV or more. It missed 4 distances between lines of unlike elements by 0.34 eV on average, or 0.16% (HSE06 by 0.26 eV and PBEsol by 0.53 eV), and by 0.5 at most. That met our own marks. It had no case like this one, with such a species on this sort of substrate, so these values' errors may be larger. The scale of Al is set in a metallic crystal, and carries over to other materials less well. On such scales r²SCAN's binding energies of gases were off from measurements by -0.1 to +0.1 eV for Sn, -1.2 to -0.3 eV for Ti, -1.1 to -0.3 eV for Cr, +0.3 to +0.4 eV for Fe and +0.2 to +0.9 eV for Co (at most 0.3%), and no other element was tested. A distance between such a line and another element's has that error too, and shifts between like compounds should be surer. On the molecules by which we chose the PAW files, r²SCAN's shifts differed on average from those of all-electron PySCF, whose whole core relaxes, by 0.18 eV for Si (7%; 6 molecules; 0.11 eV in the final-state part alone), 0.15 eV for Al (6%; 6 molecules; 0.09 eV in the final-state part alone), 0.03 eV for F (3%; 8 molecules; 0.01 eV in the final-state part alone) and 0.03 eV for O (2%; 8 molecules; 0.05 eV in the final-state part alone). In tests on a few insulators and semiconductors, a line moved by 0.03 eV on average and 0.16 at most with the holes twice as far apart, at the same coverage (21 holes, in PBEsol); by 0.03 eV on average and 0.10 at most with a thicker slab (9 holes, in PBEsol); by 0.01 eV on average and 0.08 at most with a finer k-mesh (15 holes, in PBEsol); by 0.03 eV on average and 0.13 at most with a cutoff of 600 eV and exact projectors (9 holes, in r²SCAN). Between our thin slabs of one compound, the distance of the substrate's own lines from each other varies by up to about 0.4 eV (0.7 in SrTiO₃). No shift of a surface species from a free molecule was checked against measurements, and such a one also has the error of the face's vacuum level. The lines are for this coverage, and include the field of the species in the other cells. In three PBEsol tests outside metals, a quarter of the coverage moved a line by 0.14 to 0.37 eV, or 14 to 27% of the species' change to the vacuum level. A line also depends on its structure: bonds 0.02 Å shorter moved one molecule's Hf 4f by 0.22 eV.", "substrate": {"about": "Its own lines are of a hole on one atom near the clean slab's middle, which is only 3 Å under its outermost atoms, moved by their initial-state shifts to the mean of that element's atoms there.", "binding_energy_eV": {"Al 2p3/2": {"r²SCAN": 81.38, "HSE06": 81.37, "PBEsol": 81.02}, "O 1s": {"r²SCAN": 538.25, "HSE06": 538.25, "PBEsol": 538.22}}, "electronic_permittivity_in_the_slab's_middle_in_r²SCAN": 2.9, "change_of_the_vacuum_level_from_the_clean_face's_in_r²SCAN_eV": 0.23}, "lines": [{"line": "Si 2p3/2", "atom": "Si1", "which_is": "Si in SiH2, bonded to 2 H, and to F and Al of the surface", "atoms_like_it_with_itself": 1, "bond_lengths_ang": {"H": [1.48, 1.48], "surface F": [1.61], "surface Al": [2.6]}, "height_over_the_clean_face's_outermost_heavy_atom_ang": 1.4, "binding_energy_eV": {"r²SCAN": 106.52, "HSE06": 106.61, "PBEsol": 106.53}, "shifts": [{"from": "free SiH2's Si bonded to 2 H", "eV": {"r²SCAN": -1.76, "HSE06": -1.7, "PBEsol": -1.89}, "initial-state_part_in_r²SCAN_eV": 0.07, "final-state_part_in_r²SCAN_eV": -1.83}], "in_r²SCAN": {"bader_charge_without_and_with_the_hole_e": [1.53, 1.26], "species'_gain_of_bader_electrons_with_the_hole": 0.4, "correction_for_the_hole's_images_already_included_eV": 2.25}}, {"line": "Al 2p3/2", "atom": "Al2", "which_is": "surface Al bonded to 2 F and 3 O, and to Si of the species", "atoms_like_it_with_itself": 1, "bond_lengths_ang": {"F": [1.78, 1.78], "O": [1.94, 1.95, 2.02], "species Si": [2.6]}, "height_over_the_clean_face's_outermost_heavy_atom_ang": -0.7, "binding_energy_eV": {"r²SCAN": 80.96, "HSE06": 80.97, "PBEsol": 80.66}, "shifts": [{"from": "the substrate's own line", "eV": {"r²SCAN": -0.42, "HSE06": -0.41, "PBEsol": -0.36}, "initial-state_part_in_r²SCAN_eV": -0.23, "final-state_part_in_r²SCAN_eV": -0.19}], "in_r²SCAN": {"bader_charge_without_and_with_the_hole_e": [2.4, 2.1], "correction_for_the_hole's_images_already_included_eV": 2.05}}, {"line": "F 1s", "atom": "F3", "which_is": "surface F bonded to Si of the species", "atoms_like_it_with_itself": 1, "bond_lengths_ang": {"species Si": [1.61]}, "height_over_the_clean_face's_outermost_heavy_atom_ang": 2.2, "binding_energy_eV": {"r²SCAN": 691.31, "HSE06": 691.22, "PBEsol": 691.3}, "in_r²SCAN": {"bader_charge_without_and_with_the_hole_e": [-0.85, -0.02], "correction_for_the_hole's_images_already_included_eV": 2.35}}, {"line": "Al 2p3/2", "atom": "Al4", "which_is": "surface Al bonded to 3 O and 2 F", "atoms_like_it_with_itself": 1, "bond_lengths_ang": {"O": [1.84, 1.86, 1.87], "F": [1.84, 1.84]}, "height_over_the_clean_face's_outermost_heavy_atom_ang": -1.2, "binding_energy_eV": {"r²SCAN": 81.68, "HSE06": 81.72, "PBEsol": 81.32}, "shifts": [{"from": "the substrate's own line", "eV": {"r²SCAN": 0.3, "HSE06": 0.35, "PBEsol": 0.3}, "initial-state_part_in_r²SCAN_eV": 0.38, "final-state_part_in_r²SCAN_eV": -0.08}], "in_r²SCAN": {"bader_charge_without_and_with_the_hole_e": [2.49, 2.66], "correction_for_the_hole's_images_already_included_eV": 2.02}}], "agreement_of_the_functionals": {"shifts_whose_sign_they_agree_on": 3, "shifts_whose_sign_they_disagree_on": 0, "their_mean_span": "0.10 eV, or 12% of the shifts' mean size"}, "clean_face's_top_atoms'_binding_energies_in_r²SCAN_eV": ["F bonded to 2 Al, 0.0 Å deep: 693.02", "Al bonded to 3 F and 3 O, 0.8 Å deep: 81.78"], "structure": {"about": "In Å, with z along the outward normal. The atoms with lines are numbered, and the rest of the species and the slab's nearest atoms follow.", "cell_ang": [[12.576, 0.0, 0.0], [-6.288, 10.891, 0.0], [0.0, 0.0, 19.0]], "atoms": ["Si1 0.00 0.00 0.00", "Al2 1.05 1.00 -2.16", "F3 0.84 1.12 0.81", "Al4 0.22 -1.56 -2.60", "H 0.38 -1.29 0.61", "H -1.43 0.25 0.28", "F 2.65 0.73 -1.42", "F 0.64 2.59 -1.46", "O 1.36 -0.40 -3.46", "F -0.97 -2.29 -1.40", "F 1.52 -2.15 -1.44", "O 0.60 -3.14 -3.49", "O -1.38 -1.09 -3.47", "O -0.30 1.52 -3.46", "O 2.19 2.01 -3.48", "F -3.00 -0.59 -1.43", "Al 1.10 1.06 -4.81", "F -1.88 2.31 -1.41", "Al 2.00 -3.63 -2.26", "Al -2.50 -2.05 -2.26", "Al -0.69 3.14 -2.57", "Al 3.78 1.58 -2.57", "Al 2.89 -1.02 -4.30", "O 3.11 -2.66 -3.49", "Al -0.70 -4.14 -4.31", "O -2.21 -3.49 -3.48", "Al -1.60 0.54 -4.30", "F 3.65 3.02 -1.42", "O 1.78 -1.98 -5.66", "O -0.98 -2.69 -5.66"]}, "run_times": ["the ground state of a slab in VASP, in PBEsol and then r²SCAN and then HSE06, with its answer to a field (129 atoms): 2,043 s on 16 vCPUs (AMD EPYC).", "a core hole of a slab in VASP, in PBEsol and then r²SCAN and then HSE06, 4 runs (129 atoms): 645 to 978 s each on 16 vCPUs (AMD EPYC)."]}